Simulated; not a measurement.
{"formula": "RbFeMo2O8", "space_group": "P-3m1", "property": "the optical frequencies, with the atoms that move in each", "method": {"name": "lattice dynamics at Γ, starting from the crystal as relaxed in optB86b-vdW", "program": "VASP 6.6.1", "run_in": "optB86b-vdW", "as_run": ["VASP calculated the vibrations at Γ from displacements in optB86b-vdW, for the relaxed crystal, in its magnetic order and averaged over that order's domains."], "in_general": "The harmonic frequencies at the zone centre of the primitive cell are calculated in the ground state's own method and magnetic order, for a metal or an insulator. They leave out the longitudinal shift, anharmonicity and the rest of the zone, so they can't show that a crystal is stable. Against 15 or more crystals' measurements, r²SCAN's and HSE06's highest frequency was typically 2 or 3% off, more if soft. Our DFT code gives the force constants, or VASP the forces on displaced atoms, from which our own scripts take them. The scripts impose the crystal's symmetry and the acoustic sum rule, and find the modes."}, "notes": ["VASP calculated the vibrations at Γ from displacements in optB86b-vdW, for the relaxed crystal, in its magnetic order and averaged over that order's domains."], "caution": "Some of these results are doubtful; see the notes after them.", "values": {"lowest_optical_vibration_at_Γ_in_cm⁻¹": -48, "highest_vibration_at_Γ_without_the_longitudinal_shift_in_cm⁻¹": 931}, "structure": {"cell": {"a": 5.717, "c": 7.354}, "sites": [["Rb", "1a", 0, 0, 0], ["Fe", "1b", 0, 0, 0.5], ["Mo", "2d", "1/3", "2/3", 0.2629], ["O", "2d", "1/3", "2/3", 0.0268], ["O", "6i", 0.1617, 0.8383, 0.3391]], "relaxed_in": "optB86b-vdW", "starting_structure": "a calculated one from the Materials Project"}, "notes_on_the_results": {"notes": ["Optical vibrations at Γ in cm⁻¹, each with the element that has the largest share of its kinetic energy: 48i (100% O), 65 (×2, 71% O), 66 (×2, 77% Rb), 117 (80% Rb), 118 (100% O), 143 (×2, 71% O), 144 (×2, 91% O), 151 (77% Mo), 207 (×2, 76% Fe), 251 (58% Fe), 283 (×2, 96% O), 324 (×2, 91% O), 331 (×2, 88% O), 341 (65% O), 348 (×2, 75% O), 354 (96% O), 730 (×2, 78% O), 759 (×2, 79% O), 849 (83% O), 912 (81% O), 929 (97% O), 931 (100% O). In a polar crystal these are the transverse frequencies.", "An imaginary frequency means that in optB86b-vdW the crystal would distort along that vibration. Moving the atoms along the vibration at 48i cm⁻¹ would lower the space group to P-3.", "By site, the lowest vibration's kinetic energy is 100% O2.", "With an imaginary vibration, no element's frequency in step with its copies is given, nor the root mean square of all."], "on_the_method": {"caveats": ["An imaginary frequency means that in optB86b-vdW the crystal would distort along that vibration."]}}, "run_times": {"this_calculation": ["VASP, optB86b-vdW forces in one displaced cell for Γ phonons, 22 runs (24 atoms, 60 k-points, spin-polarised): 14 to 31 min each on 16 vCPUs, summing to 8.5 h."]}}